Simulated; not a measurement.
{"formula": "Cs2Cu2CdBr6", "space_group": "C2/m", "property": "spin–orbit splittings at the band edges", "method": {"name": "r²SCAN with spin–orbit coupling", "program": "dft", "known_error": "In our tests on 11 semiconductors with no atom heavier than tellurium, r²SCAN's split-off energies were typically 5% under the measured ones (in Carrier and Wei, arXiv:cond-mat/0403409), while its gaps are usually too narrow, and its spin splittings have had only one test against measurement (Sakano et al., arXiv:1205.3005)."}, "notes": ["The bands, and so the gap, were made self-consistent with spin–orbit coupling, with no atom moved.", "The crystal has an inversion, which with time reversal keeps every level twofold, so no band's spins are split.", "The remaining notes are on the crystal's structure and ground state.", "r²SCAN binds monovalent Cu in halides too weakly against divalent Cu and the metal, by 0.3 to 0.5 eV for each Cu atom in our tests against measurement. So it makes the real CuCl, CuBr and CuI unstable, and halides with less Cu too stable.", "r²SCAN+rVV10 puts Cu's and Ag's filled d levels too high, so such a compound's gap is typically 1 to 2 eV too narrow, and can close."], "values": {"r²SCAN_gap_without_the_coupling_eV": 0.76, "r²SCAN_gap_with_the_coupling_eV": 0.75, "valence_top_at": "Γ", "conduction_bottom_at": "Γ", "valence_spin_splitting_meV": 0, "valence_spin_splitting_coefficient_α_eV_Å": 0, "conduction_spin_splitting_meV": 0, "conduction_spin_splitting_coefficient_α_eV_Å": 0}, "structure": {"cell": {"a": 13.542, "b": 7.736, "c": 7.78, "beta": 122.5}, "sites": [["Cs", "4i", 0.2425, 0, 0.7329], ["Cu", "4i", 0.4379, 0, 0.3012], ["Cd", "2a", 0, 0, 0], ["Br", "4i", 0.2446, 0, 0.2264], ["Br", "8j", 0.022, 0.2423, 0.2776]], "relaxed_in": "r²SCAN+rVV10", "starting_structure": "a calculated one from the Alexandria database"}, "ground_state": {"method": "r²SCAN+rVV10", "program": "dft", "energy_above_hull_meV_per_atom": 36, "magnetic_order": "none"}, "notes_on_the_results": {"notes": ["Without the coupling, neither edge is a threefold level that lies clear of the other bands, so no split-off energy is given."]}, "run_times": {"this_property": ["r²SCAN single point, 2 runs (11 atoms): 12 s (3×3×3 k-mesh) and 21 s (120 k-points) on 4 vCPUs (Intel Xeon).", "r²SCAN single point with band energies (11 atoms, 72 k-points, bands at 116 k-points): 14 s on 16 vCPUs (Intel Xeon).", "r²SCAN single point with band energies (11 atoms, 72 k-points, bands at 15 k-points): 23 s on 4 vCPUs (Intel Xeon).", "r²SCAN+SOC single point with band energies (11 atoms, 48 k-points, with a search for the band edges over many further k-points): 25 s on 16 vCPUs (Intel Xeon).", "Together these used 14 vCPU-minutes."]}}